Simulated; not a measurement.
{"material": "amorphous Si₅₅Al₄₅ oxide", "nominal_atomic_percent": {"Al": 16.22, "O": 63.96, "Si": 19.82}, "how_its_cells_were_made": "The learned potential PET-MAD-S 1.6 cooled 6 melts of about 99 atoms (starting temperature 3900 to 4300 K) at 86 to 95 K/ps, with its pressure corrected to DFT's, to 45% of their starting temperature, and then to 300 K in a few ps. VASP, in r²SCAN+rVV10 without spin, then relaxed each glass's atoms and volume at 0 K. Springs kept the hot anions from pairing. So fast a quench leaves more disorder than a real glass has, and the composition may really crystallise or unmix.", "cell": "Number 1 of 6. One cell's values scatter about the glass's.", "atoms_in_the_cell": {"Al": 16, "O": 64, "Si": 20}, "structure": {"method": "A learned potential's quench, last relaxed in r²SCAN+rVV10 by our DFT code.", "cubic_cell_side_angstrom": 10.811, "positions_angstrom": {"Al": [[6.81, 8.54, 0.25], [8.87, 10.37, 0.65], [0.29, 3.32, 4.82], [1.29, 4.44, 8.35], [10.37, 9.73, 7.08], [10.69, 5.65, 5.96], [5.37, 6.24, 7.04], [3.33, 10.53, 10.67], [8.24, 0.68, 8.42], [1.22, 1.62, 7.45], [0.22, 0.19, 9.88], [1.12, 9.02, 0.53], [3.14, 4.69, 5.83], [7.66, 5.88, 8.64], [0.51, 7.28, 8.76], [8.68, 3.61, 3.53]], "O": [[4.93, 10.26, 7.68], [8.63, 10.31, 7.07], [6.02, 7.45, 1.31], [4.33, 9.2, 10.06], [9.83, 3.98, 5.93], [1.78, 9.98, 9.94], [2.5, 9.78, 4.03], [9.87, 2.26, 3.93], [3.84, 0.74, 5.64], [6.95, 2.05, 0.51], [1.49, 5.59, 2.5], [1.36, 4.72, 5.37], [8.81, 0.0, 4.52], [7.24, 3.79, 4.46], [2.26, 7.36, 8.76], [7.16, 6.69, 7.02], [8.64, 2.05, 7.44], [2.5, 10.41, 1.45], [5.79, 5.54, 8.67], [7.51, 8.73, 5.4], [6.65, 0.74, 9.07], [6.49, 0.4, 5.83], [0.39, 0.15, 3.15], [6.94, 4.42, 10.45], [0.22, 3.07, 7.85], [7.21, 6.41, 4.42], [9.84, 6.14, 1.47], [1.39, 8.13, 1.95], [1.42, 1.98, 5.64], [0.71, 1.8, 10.39], [9.19, 0.23, 9.79], [5.55, 5.22, 2.88], [0.17, 7.58, 10.49], [2.63, 1.45, 3.34], [9.51, 6.86, 5.66], [10.18, 4.68, 3.66], [8.59, 8.47, 0.73], [10.29, 8.38, 8.05], [3.7, 6.96, 2.52], [0.29, 9.46, 5.53], [2.71, 1.62, 8.37], [4.61, 5.47, 0.41], [0.49, 5.83, 7.64], [0.3, 0.27, 7.95], [4.7, 7.83, 7.78], [4.61, 0.89, 10.79], [9.28, 3.2, 10.41], [0.19, 3.62, 1.5], [2.91, 3.99, 7.59], [5.25, 5.17, 5.61], [0.91, 4.43, 10.01], [6.66, 8.52, 9.29], [10.62, 10.11, 0.62], [4.48, 3.44, 9.58], [8.66, 4.62, 8.07], [3.58, 3.31, 4.9], [1.72, 7.36, 4.41], [8.86, 0.67, 2.02], [3.45, 6.26, 6.62], [2.57, 8.76, 6.47], [5.05, 2.18, 7.34], [8.22, 3.84, 1.91], [8.61, 6.54, 9.91], [6.92, 10.3, 0.55]], "Si": [[3.08, 7.61, 7.44], [0.09, 3.22, 10.74], [3.85, 2.75, 8.27], [6.29, 5.07, 4.32], [7.9, 3.34, 0.45], [1.98, 0.02, 2.91], [5.11, 0.69, 6.66], [9.7, 0.7, 3.35], [2.11, 7.04, 2.83], [9.49, 7.17, 0.26], [5.0, 6.31, 1.79], [6.2, 0.81, 10.62], [9.41, 3.41, 7.42], [2.96, 1.86, 4.86], [7.82, 10.29, 5.65], [0.0, 5.07, 2.19], [7.95, 7.19, 5.62], [5.39, 4.69, 10.06], [5.24, 9.08, 8.76], [1.7, 8.86, 5.09]]}}, "density": {"method": "The volume that VASP's r²SCAN+rVV10 gave after the learned potential's quench.", "known_error": "It was 4% from the measured density (root mean square) in 45 oxide glasses and dense films.", "g_per_cm3": 2.65}, "thermal_conductivity": {"method": "Calculated by the harmonic theory of Allen and Feldman, in r²SCAN+rVV10 without spin, by our plane-wave PAW DFT code. That relaxed the cell's atoms again at its volume, to 0.003 eV/Å, and found its force constants by perturbation theory, at 500 eV and Γ. They were interpolated to 4×4×4 wavevectors, with the long-ranged forces of the Born charges. A mode's diffusivity sums its couplings to the others by the heat flux, and we gave that sum's delta function a Gaussian's standard deviation of 1.5 meV, which is four spacings of the lower half of the modes. The modes have Bose–Einstein statistics, and the structure is frozen at every temperature. Anharmonicity, the long free paths of sound waves, any electrons' heat and a film's interfaces are left out.", "known_error": "It usually reads low, and it failed its check on films. For about 55 bulk oxide glasses at room temperature, it gave a median 0.8 of the measured value, and 0.65 to 1.1 for eight in ten. About a quarter of those were measured as diffusivities, which we multiplied by our own heat capacities. For 19 oxide and nitride films the median was 0.8 too, but that range was 0.5 to 1.6, and it predicted the changes between one laboratory's films no better than assuming none. In–Zn and In–Ga–Zn oxides read 0.45 to 0.75, and no oxide of Hf or Zr could be checked. Other temperatures are nearly unchecked, and the cold values can be much lower still, as Si₃N₄'s was at 100 K.", "at_300_k_w_per_m_k": 1.12, "along_x_y_and_z_at_300_k_w_per_m_k": [1.14, 1.13, 1.09], "by_temperature_w_per_m_k": {"100 K": 0.486, "150 K": 0.727, "200 K": 0.901, "250 K": 1.03, "300 K": 1.12, "400 K": 1.24, "500 K": 1.32, "600 K": 1.37}}, "dielectric_response": {"method": "Perturbation theory in r²SCAN+rVV10 by our DFT code, on a shifted 2×2×2 mesh, with the ions' part from the harmonic modes at Γ. One soft mode can dominate that part in a cell.", "known_error": "These weren't themselves checked against measurements. In 356 oxide cells both constants were a median 2% above those of a method in VASP, whose static constant erred by about 25% against measured oxides. That one was 1.6 to 1.8 times too high for five of nine films with much La or Zr, and only 0.4 to 0.6 of the four highest measured constants, those of Nb₂O₅, SrTa₂O₆, LaLuO₃ and a bismuth borate.", "electronic_dielectric_constant": 2.44, "static_dielectric_constant": 5.87, "mean_born_charges_e": {"Al": 2.74, "O": -1.7, "Si": 3.25}}, "run_times": ["r²SCAN+rVV10 relaxation, perturbation theory with a field and Allen–Feldman sums in our DFT code (100 atoms): 370 s on 16 vCPUs (AMD EPYC)."]}